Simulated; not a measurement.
{"formula": "Ni2PtS6", "space_group": "C2/m", "property": "electronic permittivity and Born charges", "method": {"name": "HSE06 perturbation theory, with the ions held, on the structure from r²SCAN+rVV10", "program": "dft", "known_error": "In our tests of HSE06 on 19 crystals without moments, the electronic permittivity was typically 2% from the measured one, and at worst 35% too low."}, "notes": ["The structure's stability wasn't tested in HSE06.", "The values leave out spin–orbit coupling."], "caution": "Some of these results are doubtful; see the notes after them.", "values": {"electronic_permittivity": null, "refractive_index": null, "principal_refractive_indices": null, "birefringence": null, "reflectance_below_the_gap": null, "electronic_polarisability_Å3_per_formula_unit": null, "electronic_permittivity_tensor": null, "born_charges_e": null}, "structure": {"cell": {"a": 11.087, "b": 3.383, "c": 9.53, "beta": 114.74}, "sites": [["Ni", "4i", 0.3306, 0, 0.662], ["Pt", "2a", 0, 0, 0], ["S", "4i", 0.019, 0, 0.2577], ["S", "4i", 0.3168, 0, 0.421], ["S", "4i", 0.3366, 0, 0.903]], "relaxed_in": "r²SCAN+rVV10", "starting_structure": "a calculated one from the Alexandria database"}, "ground_state": {"method": "r²SCAN+rVV10", "program": "dft", "energy_above_hull_meV_per_atom": 97, "magnetic_order": "none"}, "notes_on_the_results": {"notes": ["The numbers that follow are only as calculated, and are too unsure to count as results. The response to a field didn't converge with the k-points of our usual mesh, and no finer one was run.", "Electronic permittivity ε∞, with the ions held: 18.32 along b, and from 6.41 to 17.23 in the plane of a and c, with a mean of 13.99. Well below the gap and above the vibrations, the mean gives a refractive index of 3.740, and the birefringence is 1.749. Light that passes straight through the layers has indices of 4.150 and 4.280, which differ by 0.130.", "Born charges in e, as means over directions: Ni +1.84 (principal values −0.31, +2.54 and +3.28), Pt +2.09 (principal values 0.00, +2.46 and +3.81), S1 −1.10 (principal values −1.97, −1.51 and +0.18), S2 −0.76 (principal values −1.44, −0.99 and +0.15), S3 −1.02 (principal values −1.97, −1.10 and +0.01).", "Where the gap without exact exchange is narrow or closed, as it is here, HSE06's electronic permittivity can be far off.", "The remaining notes are on the crystal's structure and ground state.", "In r²SCAN+rVV10, a gap as narrow as this crystal's is often half the real one, or less."]}, "run_times": {"this_property": ["HSE06 single point (9 atoms, 54 k-points): 9 s on 16 vCPUs (AMD EPYC).", "HSE06 DFPT permittivity and Born charges with their ground state (9 atoms, 54 k-points): 11 min on 16 vCPUs (Intel Xeon).", "Together these used 2.9 vCPU-hours."]}}